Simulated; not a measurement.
{"formula": "SnGe2As4", "space_group": "P-42m", "property": "Mössbauer parameters", "of": {"nucleus": "119Sn"}, "method": {"name": "r²SCAN+rVV10", "program": "dft", "known_error": "In our tests its isomer shifts missed 27 measured ones by 0.12 mm/s on average, and its splittings were typically a quarter off, and too large for tin(II)."}, "notes": ["The parameters are for atoms at rest. Velocities are for the γ ray of 23.87 keV. The splitting has the sign of eQVzz, for the excited level's tabulated quadrupole moment Q of −132 mb (Stone, IAEA, INDC(NDS)-0833, 2021).", "The isomer shift is against CaSnO₃ or SnO₂, from the density at the nucleus by a straight line that is fitted to the measured shifts of 27 sites. How well it ranks similar crystals hasn't been tested.", "Spin–orbit coupling is left out, which can move the gradients at and beside Sn. In our tests it moved some heavy elements' by next to nothing, and Bi's in Bi₂Se₃ by over half."], "caution": "The crystal's structure or ground state is in some doubt; see the notes after the results.", "values": {"sites": {"Sn": {"isomer_shift_mm_per_s": 1.87, "quadrupole_splitting_mm_per_s": 0.05, "Vzz_1e21_V_per_m2": -0.66, "asymmetry": 0, "Vzz_axis": "along c"}}}, "structure": {"cell": {"a": 5.508, "c": 5.667}, "sites": [["Sn", "1a", 0, 0, 0], ["Ge", "2f", 0.5, 0, 0.5], ["As", "4n", 0.2896, 0.2896, 0.2353]], "relaxed_in": "r²SCAN+rVV10", "starting_structure": "a calculated one from the Alexandria database"}, "ground_state": {"method": "r²SCAN+rVV10", "program": "dft", "energy_above_hull_meV_per_atom": 54, "magnetic_order": "none"}, "notes_on_the_results": {"notes": ["By Löwdin's projections, Sn's valence shell holds 1.34 s and 2.30 p electrons, of which the p orbital along the axis of Vzz holds 0.79 electrons, and the two across it 0.75 each on average. These counts move charge from anions to cations, so they compare only between sites with like neighbours, and to about 0.03 electron. In our tests an imbalance of under 0.2 electron followed the gradient poorly. In a few test crystals an s electron was worth about +3.6 mm/s of shift, and a p electron −0.4.", "The remaining notes are on the crystal's structure and ground state.", "In r²SCAN+rVV10, a gap as narrow as this crystal's is often half the real one, or less."]}, "run_times": {"this_property": ["r²SCAN+rVV10 single point with electric field gradients (7 atoms, 250 k-points): 13 s on 4 vCPUs (AMD EPYC).", "r²SCAN+rVV10 single point (7 atoms, 250 k-points): 21 s on 4 vCPUs (AMD EPYC).", "Together these used 2.3 vCPU-minutes."]}}